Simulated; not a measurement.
{"formula": "Mn7Sn(PO4)12", "space_group": "P1", "property": "magnetic ground state among collinear orders", "method": {"name": "r²SCAN+U (U = 1.7 eV on Mn)", "program": "dft", "known_error": "On oxides and halides with a U in our tests, it told rightly whether a magnet has a net moment or is an antiferromagnet in 158 of 184, missed measured ordered moments by 0.3 μB on average, and gave an order to 10 of 11 that really have none. Its competing phases and elements may have used any of our builds. Put on one zero, their energies agreed within 0.13 meV per atom in nine of ten, but about one magnetic run in fifty ended in another state."}, "notes": ["The moments are spins alone, and a site's is that within a sphere whose radius is about 0.4 of its atom's shortest bond.", "A label such as Mn1 counts that element's sites, in the structure's order.", "The polarisation is averaged over about 0.1 eV."], "caution": "Some of these results are doubtful; see the notes after them.", "values": {"magnetic_order": "ferrimagnetic", "kind_of_order_is_decided_in_this_method": false, "net_moment_μB_per_formula_unit": 11.0, "magnetisation_T": 0.16, "site_moments_μB": {"Mn1": 2.52, "Mn2": 2.52, "Mn3": 2.65, "Mn4": 2.5, "Mn5": 2.52, "Mn6": -2.53, "Mn7": 2.62, "O2": -0.09, "O3": -0.04, "O4": -0.09, "O6": -0.03, "O7": -0.06, "O8": -0.03, "O9": -0.11, "O10": -0.04, "O12": -0.22, "O13": -0.13, "O14": -0.05, "O15": -0.04, "O16": -0.16, "O17": -0.11, "O18": -0.08, "O21": -0.11, "O23": -0.14, "O24": -0.06, "O25": -0.14, "O26": -0.04, "O27": -0.03, "O28": -0.13, "O29": -0.03, "O31": -0.06, "O32": -0.07, "O33": -0.15, "O34": -0.06, "O35": -0.1, "O36": -0.08, "O37": -0.05, "O38": -0.03, "O39": -0.09, "O40": -0.06, "O41": -0.11, "O42": -0.04, "O45": -0.09, "O47": -0.07, "O48": -0.04}, "spin_polarisation_at_fermi_level_percent": 100, "whole_band_gap_of_the_insulating_spin_eV": 2.15, "list_of_orders": [{"order": "the ground state's order (spins opposed in none of the Mn2–Mn7 pairs at 4.56 Å, all of the Mn5–Mn6 pairs at 4.56 Å, none of the Mn3–Mn4 pairs at 4.57 Å and all of the Mn6–Mn7 pairs at 4.78 Å)", "energy_meV_per_magnetic_atom": -0.3}, {"order": "parallel spins", "energy_meV_per_magnetic_atom": 0}, {"order": "spins opposed in all of the Mn2–Mn7 pairs at 4.56 Å, none of the Mn5–Mn6 pairs at 4.56 Å, none of the Mn3–Mn4 pairs at 4.57 Å and none of the Mn6–Mn7 pairs at 4.78 Å", "energy_meV_per_magnetic_atom": 0.5}]}, "structure": {"cell": {"a": 8.125, "b": 8.394, "c": 11.494, "alpha": 89.69, "beta": 88.9, "gamma": 90.14}, "sites": [["Mn", "1a", 0, 0, 0], ["Mn", "1a", 0.0031, 0.4996, 0.7359], ["Mn", "1a", 0.4957, 0.5041, 0.9978], ["Mn", "1a", 0.4979, 0.9449, 0.2305], ["Mn", "1a", 0.501, 0.4427, 0.5006], ["Mn", "1a", 0.5044, 1.0001, 0.7328], ["Mn", "1a", 0.9988, 0.9413, 0.5015], ["Sn", "1a", 0.0001, 0.4434, 0.2406], ["P", "1a", 0.1369, 0.8561, 0.7634], ["P", "1a", 0.1489, 0.5937, 0.4778], ["P", "1a", 0.2183, 0.7283, 0.1049], ["P", "1a", 0.2922, 0.2194, 0.1249], ["P", "1a", 0.3567, 0.3522, 0.7658], ["P", "1a", 0.3587, 0.087, 0.471], ["P", "1a", 0.6295, 0.5886, 0.2602], ["P", "1a", 0.6459, 0.852, 0.9686], ["P", "1a", 0.7169, 0.7197, 0.6084], ["P", "1a", 0.7887, 0.2238, 0.6234], ["P", "1a", 0.8568, 0.3539, 0.9699], ["P", "1a", 0.8571, 0.0778, 0.2683], ["O", "1a", 0.0185, 0.5063, 0.4085], ["O", "1a", 0.031, 0.912, 0.6625], ["O", "1a", 0.0621, 0.7998, 0.0548], ["O", "1a", 0.0828, 0.6905, 0.8051], ["O", "1a", 0.1201, 0.9737, 0.8633], ["O", "1a", 0.1282, 0.5555, 0.6066], ["O", "1a", 0.1426, 0.7762, 0.4631], ["O", "1a", 0.1739, 0.6057, 0.1979], ["O", "1a", 0.1762, 0.093, 0.509], ["O", "1a", 0.1795, 0.393, 0.803], ["O", "1a", 0.1895, 0.2808, 0.2271], ["O", "1a", 0.199, 0.094, 0.0522], ["O", "1a", 0.3052, 0.8648, 0.169], ["O", "1a", 0.32, 0.5423, 0.435], ["O", "1a", 0.3246, 0.6589, 0.0052], ["O", "1a", 0.3216, 0.8542, 0.7253], ["O", "1a", 0.3336, 0.349, 0.0346], ["O", "1a", 0.3742, 0.1711, 0.7849], ["O", "1a", 0.3738, 0.9786, 0.3659], ["O", "1a", 0.3898, 0.3908, 0.6384], ["O", "1a", 0.4219, 0.2519, 0.4355], ["O", "1a", 0.4511, 0.1444, 0.1681], ["O", "1a", 0.4638, 0.0258, 0.5723], ["O", "1a", 0.476, 0.4509, 0.8396], ["O", "1a", 0.5251, 0.5268, 0.1591], ["O", "1a", 0.5261, 0.9467, 0.8925], ["O", "1a", 0.5652, 0.6417, 0.5563], ["O", "1a", 0.5539, 0.747, 0.2979], ["O", "1a", 0.6181, 0.4716, 0.3618], ["O", "1a", 0.6145, 0.8886, 0.0963], ["O", "1a", 0.6366, 0.6699, 0.9513], ["O", "1a", 0.6586, 0.8407, 0.6997], ["O", "1a", 0.6731, 0.352, 0.0089], ["O", "1a", 0.6807, 0.0265, 0.3024], ["O", "1a", 0.6847, 0.1442, 0.7222], ["O", "1a", 0.6903, 0.3468, 0.5567], ["O", "1a", 0.8104, 0.6032, 0.2233], ["O", "1a", 0.8197, 0.5978, 0.6722], ["O", "1a", 0.8178, 0.7976, 0.5076], ["O", "1a", 0.8228, 0.8972, 0.9326], ["O", "1a", 0.8417, 0.0995, 0.5328], ["O", "1a", 0.8642, 0.2557, 0.2959], ["O", "1a", 0.8718, 0.4664, 0.866], ["O", "1a", 0.8936, 0.0505, 0.1399], ["O", "1a", 0.9111, 0.1871, 0.9328], ["O", "1a", 0.9412, 0.3007, 0.6742], ["O", "1a", 0.9643, 0.4108, 0.0683], ["O", "1a", 0.9774, 0.9789, 0.3412]], "relaxed_in": "r²SCAN+U (U = 1.7 eV on Mn)", "starting_structure": "a calculated one from the Alexandria database"}, "ground_state": {"method": "r²SCAN+U", "program": "dft", "energy_above_hull_meV_per_atom": 87}, "notes_on_the_results": {"notes": ["By their coarse meshes of k-points, the list's energies can be several meV off.", "The magnetic order is undecided, since the lowest states are too close to rank with confidence. One of them has a net moment of 1.0 μB per formula unit, and the values are for another. Spins are opposed in all of the Mn5–Mn6 pairs at 4.56 Å and in none of the Mn2–Mn7 pairs at 4.57 Å.", "This is the lowest state found from 59 collinear starts. The list's distances and energies, per Mn, are from rougher runs with fewer k-points, on the structure relaxed from parallel spins. With the two compared states relaxed and with the full k-points, this state lies 2.9 meV per Mn below parallel spins. The list leaves out further states, from +2.5 up.", "The electrons with a U may settle in several states, and this is the lowest that a search found in this cell.", "The ground state's Fermi level lies about 0.2 eV below a gap of about 1.7 eV, with 4 holes between them for every 68 atoms. It is a half-metal, with its gap in the minority spin.", "A further run with spin–orbit coupling didn't finish.", "The crystal comes out as a metal with its U, which suits insulators: a U favours moments, and an order of charges or orbitals that would open a gap can be missed."]}}